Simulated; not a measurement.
{"title": "On chlorinated monoclinic HfO₂(-111), with 9.2 Cl per nm², one Hf atom takes 2 SCH₃ in exchange for the surface's halide", "sort": "ligand exchange", "process": "A model of a step in thermal atomic layer etching. Materials and reagents are varied systematically, so this pair needn't be a known or workable etch.", "surface": "chlorinated monoclinic HfO₂(-111), with 9.2 Cl per nm². The reacting atom is one of the top Hf atoms, chosen for its bonds to Cl. As prepared it has 4 O and 3 Cl as neighbours, of which no Cl is terminal. But the starting surface here is a rebuilt form that a search found, 0.76 eV below the prepared one in r²SCAN+rVV10, in which the Hf atom has already come out onto the surface, 3.2 Å from its site, and has 5 Cl and 1 O as neighbours. Some O and Cl have also changed sites.", "notation": "Each energy is that of its equation's right side less the left, so it's negative where energy is released. What isn't in square brackets is a gas.", "series": [{"series": "On chlorides, heavier halides and chlorinated surfaces, a metal atom takes 2 SCH₃ in exchange for the surface's halide", "what_changes": "the surface", "here": "chlorinated monoclinic HfO₂(-111), with 9.2 Cl per nm²"}, {"series": "On chlorinated monoclinic HfO₂(-111), with 9.2 Cl per nm², one Hf atom takes 2 of an anionic ligand in exchange for the surface's halide", "what_changes": "the ligand", "here": "SCH₃"}, {"series": "On chlorinated monoclinic HfO₂(-111), with 9.2 Cl per nm², one Hf atom takes one SCH₃ after another", "what_changes": "their number", "here": 2}], "method": {"slab": "The slab was cut from the bulk crystal, with 3 trilayers, of which the lowest is held. Some of the top layer's O were each exchanged for two Cl, at places that were sought with the learned potential PET-MAD and ranked in r²SCAN+rVV10. Its back has the same ending, which is held too. For this record DFT relaxed all but the 42 held atoms of the slab's 120 (Hf₃₆O₆₀Cl₂₄), in a periodic cell of 11.87 by 12.09 Å at 114° (1.31 nm²) that is 30 Å high.", "dft": "Plane-wave PAW DFT in our DFT code, with a cutoff of 570 eV (around which the plane waves fade out), the Γ point alone, Gaussian smearing of 0.02 eV and a dipole correction. Each gas is one molecule in a box, at the same cutoff. Structures were converged on r²SCAN+rVV10's own forces, to 0.03 eV/Å unless a doubt says otherwise, by our optimiser, in which a learned potential only chooses the next point. Each energy is then a single point with a search for lower electronic states, magnetic ones included. The values in HSE06-D3(BJ), rev-vdW-DF2, RPBE and ωB97M-V are such single points on r²SCAN+rVV10's structures, and not those methods' own minima or saddles. RPBE has no dispersion term, so can put a state that dispersion binds, as it does a large adsorbed molecule, far too high.", "search": "Each changed surface was searched with the potential PET-MAD-S 1.6, learned from r²SCAN without spin, with D3(BJ) added, in 288 to 528 relaxations from random starts, short hot dynamics, ligands placed anew and hops of anions. Only forms in which every ligand is whole and bonded to the reacting atom, and no other metal atom has moved by over 1.6 Å, were counted. Those counts include a deeper search, from new starts and with more moves of anions, for the starting surface, the surface with 1 SCH₃ on its Hf atom and 1 Cl fewer, the surface with 2 SCH₃ on its Hf atom and 2 Cl fewer and the surface without its Hf atom and 4 Cl. The prepared surface stays the start unless DFT puts another form over 0.1 eV lower. The vacancy was also searched without the limit on moves, which gained 0.1 eV at most. More starts were then made from these states' forms and their relatives' (with other ligands, or more or fewer, on this slab or a like one), and most were first relaxed and ranked with a second learned potential. Such a start led DFT to the given form of [the starting surface], [the surface with 1 SCH₃ on its Hf atom and 1 Cl fewer] and [the surface with 2 SCH₃ on its Hf atom and 2 Cl fewer]. This record's counts and times leave out that ranking, and the starts that weren't kept. Molecules' shapes and spins were searched with the learned potential OrbMol-v2. DFT relaxed the lowest one or few of each, and its own lowest is given. A lower form may exist."}, "known_errors": ["This sort missed our check against the temperatures at which chlorosilanes and TiCl₄ begin to etch fluoride powders, which tests only an order. Over 17 cases, the energy of an atom's whole removal from one flat face in r²SCAN+rVV10 put 28 of 38 like pairs (74%) in the measured order, where the mark was 75% and chance gives 50%. Those cases rest on seven slabs, and no other ligand or sort of surface was tested.", "A search with twice the effort and another seed led DFT to a form of one of the changed surfaces over 0.1 eV lower in 11 of 46 repeated cases (by up to 1.33 eV). Those repeats were made without any deeper search. On halides, slabs with 1.5 to 2.1 times the atoms changed 12 cases' energies by 0.076 eV on average (2.1% of their mean size), and by at most 0.22. VASP, on the same structures and where it found the same total moments, changed 26 cases' energies by 0.035 eV on average (1.3% of their mean size), and by at most 0.18. A finer k-mesh changed 24 cases' energies by 0.007 eV on average (0.2% of their mean size), and by at most 0.08.", "With two or more ligands on the atom, one search alone can miss a far lower form. ", "Molecules and crystals passed our check of the changes between like cases, against measured or tabulated enthalpies, which include the vibrations that these energies lack. r²SCAN+rVV10's mean errors, with their shares of the enthalpies' mean size, were 0.17 eV (5%) for 19 sublimations of halides, 0.10 eV (9%) for 13 gaseous dimers and adducts, 0.31 eV (33%) for 9 gas reactions that each exchange two to four F for Cl (half of it from InF₃ alone) and 0.33 eV (35%) for 4 reactions that form gaseous acetylacetonates. In the first two groups its values mostly lie above the enthalpies. On r²SCAN+rVV10's structures the four shares were 4, 8, 50 and 52% in HSE06-D3(BJ); 11, 10, 39 and 46% in rev-vdW-DF2; 43, 42, 41 and 53% in RPBE; 4, 5, 35 and 24% in ωB97M-V.", "Energies are electronic ones, extrapolated to no smearing, with no zero-point, thermal or entropy terms and no spin–orbit coupling. They hold for this slab and coverage, and the slab's size wasn't varied for this case.", "These are differences between minima. No barrier was calculated, nor any decomposition of the ligands, and each gas is the one written molecule, though some would condense or form larger ones."], "doubts": ["Its Cl are crowded, as close as about 3 Å, so taking one off also releases strain."], "values": [{"quantity": "energy to take up the last ligand from its acid", "definition": "[the surface with 1 SCH₃ on its Hf atom and 1 Cl fewer] + CH₃SH → [the surface with 2 SCH₃ on its Hf atom and 2 Cl fewer] + HCl", "eV": {"r²SCAN+rVV10": 0.44, "HSE06-D3(BJ)": 0.3, "rev-vdW-DF2": 0.47, "RPBE": 1.32, "ωB97M-V": 0.38}, "agreement": "The 4 methods with dispersion agree on the sign, and span 0.17 eV, or 39% of r²SCAN+rVV10's value. RPBE, without dispersion, has the same sign as r²SCAN+rVV10."}, {"quantity": "energy for the atom to leave with its ligands", "definition": "[the surface with 2 SCH₃ on its Hf atom and 2 Cl fewer] → [the surface without its Hf atom and 4 Cl] + HfCl₂(SCH₃)₂", "eV": {"r²SCAN+rVV10": 2.98, "HSE06-D3(BJ)": 3.45, "rev-vdW-DF2": 2.51, "ωB97M-V": 3.3}}, {"quantity": "energy for the atom to leave as its plain halide", "definition": "[the starting surface] → [the surface without its Hf atom and 4 Cl] + HfCl₄", "eV": {"r²SCAN+rVV10": 2.27, "HSE06-D3(BJ)": 2.53, "rev-vdW-DF2": 1.85, "RPBE": 0.02, "ωB97M-V": 2.51}, "agreement": "The 4 methods with dispersion agree on the sign, and span 0.68 eV, or 30% of r²SCAN+rVV10's value."}, {"quantity": "energy of the whole removal from this site", "definition": "[the starting surface] + 2 CH₃SH → [the surface without its Hf atom and 4 Cl] + HfCl₂(SCH₃)₂ + 2 HCl", "eV": {"r²SCAN+rVV10": 3.63, "HSE06-D3(BJ)": 3.84, "rev-vdW-DF2": 3.16, "RPBE": 1.51, "ωB97M-V": 3.92}, "agreement": "The 4 methods with dispersion agree on the sign, and span 0.76 eV, or 21% of r²SCAN+rVV10's value. RPBE, without dispersion, has the same sign as r²SCAN+rVV10."}], "notes": ["With 2 SCH₃, 1 of the surface's own O has changed site. That state's energy includes this, on which the methods can differ much.", "With 2 SCH₃, the Hf atom has moved 3.3 Å from its place in the rebuilt surface.", "Around the vacancy, 1 of the surface's own O has changed site. That state's energy includes this, on which the methods can differ much."], "states": {"about": "All of these are r²SCAN+rVV10's, unless a key names another method. An atom's number is its place in the cell, and a bonded neighbour is any atom within about 1.3 times the sum of the covalent radii. A slab's gap and edges are those of the whole thin slab at its k-points, surface states and underside included, so they aren't the material's own. Where a molecule has no bound empty level, its LUMO is a state of its box. The dipole is the whole cell's, and is positive where its positive end is on top. Numbers differ from state to state. Positions are those of the reacting atom, its ligands and their bonded neighbours, or of the atoms around a vacancy, with the vacuum along +z.", "each": [{"state": "the starting surface", "formula": "Hf₃₆O₆₀Cl₂₄", "other_starts_relaxed_by_dft_lie_higher_by_eV": [0.72, 0.72, 0.75, 0.76], "bonded_neighbours_Å": {"Hf107": "O104 2.06, Cl109 2.29, Cl110 2.34, Cl120 2.50, Cl114 2.52, Cl116 2.86"}, "bonds_that_tie_it_to_the_surface_Å": {"Hf107": [2.06, 2.5, 2.52, 2.86]}, "bader_charges_e": {"Hf107": 2.5}, "gap_eV": {"r²SCAN+rVV10": 3.55, "HSE06-D3(BJ)": 4.51}, "band_edges_from_the_vacuum_eV": {"r²SCAN+rVV10": {"highest_filled": -7.9, "lowest_empty": -4.36}, "HSE06-D3(BJ)": {"highest_filled": -8.5, "lowest_empty": -4.0}}, "dipole_e_Å": -0.1, "positions_Å": "O104 6.71 9.08 15.71; Hf107 6.29 8.54 17.65; Cl109 7.94 8.76 19.23; Cl110 4.61 7.65 19.00; Cl114 7.03 6.25 16.92; Cl116 3.93 8.69 16.04; Cl120 5.54 10.93 17.63"}, {"state": "the surface with 1 SCH₃ on its Hf atom and 1 Cl fewer", "formula": "Hf₃₆CH₃SO₆₀Cl₂₃", "other_starts_relaxed_by_dft_lie_higher_by_eV": [0.66, 0.66, 0.83, 0.87, 0.98, 1.13], "bonded_neighbours_Å": {"Hf107": "O104 2.08, Cl109 2.31, Cl110 2.34, Cl119 2.50, Cl115 2.86, S120 2.53"}, "bonds_that_tie_it_to_the_surface_Å": {"Hf107": [2.08, 2.5, 2.86]}, "ligands'_bonds_to_metal_atoms_Å": ["SCH₃: S120–Hf89 2.66, S120–Hf107 2.53"], "rise_from_its_starting_place_Å": 0.05, "bader_charges_e": {"Hf107": 2.46, "S120": -0.66, "sum over the ligands": -0.53}, "gap_eV": {"r²SCAN+rVV10": 3.08, "HSE06-D3(BJ)": 3.95}, "dipole_e_Å": 0.03}, {"state": "the surface with 2 SCH₃ on its Hf atom and 2 Cl fewer", "formula": "Hf₃₆C₂H₆S₂O₆₀Cl₂₂", "other_starts_relaxed_by_dft_lie_higher_by_eV": [0.51, 0.51, 0.69, 1.06, 1.13, 1.15, 1.18], "bonded_neighbours_Å": {"Hf107": "O97 2.00, Cl115 2.37, Cl117 2.41, Cl110 2.48, S119 2.51, S124 2.96"}, "bonds_that_tie_it_to_the_surface_Å": {"Hf107": [2.0, 2.41, 2.48]}, "ligands'_bonds_to_metal_atoms_Å": ["SCH₃: S119–Hf89 2.63, S119–Hf107 2.51", "SCH₃: S124–Hf88 2.61, S124–Hf101 2.86, S124–Hf107 2.96"], "rise_from_its_starting_place_Å": -0.44, "bader_charges_e": {"Hf107": 2.47, "S119": -0.66, "S124": -0.67, "sum over the ligands": -1.08}, "gap_eV": {"r²SCAN+rVV10": 3.34, "HSE06-D3(BJ)": 4.22}, "band_edges_from_the_vacuum_eV": {"r²SCAN+rVV10": {"highest_filled": -6.97, "lowest_empty": -3.64}, "HSE06-D3(BJ)": {"highest_filled": -7.49, "lowest_empty": -3.27}}, "dipole_e_Å": 0.43, "positions_Å": "Hf88 2.08 9.03 14.40; Hf89 7.85 5.37 14.54; O97 3.95 5.25 15.34; Hf101 5.27 10.67 14.81; Hf107 4.38 5.84 17.21; Cl110 1.91 5.89 17.29; Cl115 4.51 6.71 19.41; Cl117 4.72 3.49 17.62; S119 6.84 6.16 16.83; C120 7.70 5.73 18.37; H121 7.27 4.83 18.80; H122 8.75 5.59 18.12; H123 7.59 6.57 19.05; S124 3.90 8.59 16.22; C125 3.82 9.59 17.75; H126 3.64 10.64 17.53; H127 4.77 9.46 18.27; H128 3.01 9.21 18.37"}, {"state": "CH₃SH", "formula": "CH₄S", "bonded_neighbours_Å": {"H1": "S2 1.34"}, "bader_charges_e": {"H1": -0.06, "S2": 0.02}}, {"state": "HCl", "formula": "HCl", "bonded_neighbours_Å": {"H1": "Cl2 1.28"}, "bader_charges_e": {"H1": 0.29, "Cl2": -0.29}}, {"state": "the surface without its Hf atom and 4 Cl", "formula": "Hf₃₅O₆₀Cl₂₀", "other_starts_relaxed_by_dft_lie_higher_by_eV": [0.0, 0.34, 0.34, 0.5], "bonded_neighbours_Å": {"Cl115": "Hf94 2.48, Hf101 2.60", "O104": "Hf88 1.93, Hf101 1.98", "Hf101": "O104 1.98, O98 1.98, O77 2.00, O93 2.15, O87 2.29, Cl115 2.60", "Hf94": "O99 2.06, O85 2.11, O82 2.12, O93 2.16, O73 2.22, Cl115 2.48, Cl111 2.68", "Cl108": "Hf59 2.53, Hf89 2.55", "Cl109": "Hf95 2.54, Hf100 2.62", "Hf89": "O105 2.04, O80 2.05, O85 2.20, O83 2.25, O71 2.34, Cl114 2.38, Cl108 2.55", "Hf88": "O104 1.93, O84 2.08, O92 2.14, O79 2.20, O72 2.24, O87 2.26, Cl113 2.69"}, "gap_eV": {"r²SCAN+rVV10": 3.48, "HSE06-D3(BJ)": 4.45}, "dipole_e_Å": 0.34, "positions_Å": "Hf88 2.24 9.04 14.48; Hf89 7.80 5.41 14.71; Hf94 8.46 9.37 14.71; Hf101 5.12 10.62 14.81; O104 3.85 9.27 15.52; Cl108 5.81 6.82 13.96; Cl109 3.71 5.14 16.27; Cl115 6.57 9.03 16.29"}, {"state": "HfCl₂(SCH₃)₂", "formula": "HfC₂H₆S₂Cl₂", "other_starts_relaxed_by_dft_lie_higher_by_eV": [0.11], "bonded_neighbours_Å": {"Hf1": "Cl3 2.32, Cl2 2.34, S9 2.37, S4 2.38"}, "bader_charges_e": {"Hf1": 2.24, "Cl2": -0.65, "Cl3": -0.63, "S4": -0.53, "S9": -0.52}, "homo_lumo_gap_eV": {"r²SCAN+rVV10": 4.0, "HSE06-D3(BJ)": 4.83}, "positions_Å": "Hf1 9.80 7.85 7.69; Cl2 10.03 8.63 9.88; Cl3 11.25 6.10 7.27; S4 10.24 9.63 6.17; C5 11.93 9.82 6.85; H6 12.65 9.67 6.04; H7 12.17 9.10 7.64; H8 12.03 10.82 7.27; S9 7.58 7.12 7.27; C10 6.96 8.74 7.87; H11 6.33 9.17 7.09; H12 6.39 8.58 8.78; H13 7.75 9.46 8.08"}, {"state": "HfCl₄", "formula": "HfCl₄", "bonded_neighbours_Å": {"Hf1": "Cl5 2.30, Cl4 2.30, Cl2 2.30, Cl3 2.30"}, "bader_charges_e": {"Hf1": 2.39, "Cl5": -0.6}}]}, "run_times": ["r²SCAN+rVV10 relaxation in our DFT code, with the learned potential PET-MAD choosing the steps, 32 runs (115 to 128 atoms): 49 to 546 s each on 16 vCPUs (AMD EPYC, AMD EPYC 9755, Intel Xeon).", "r²SCAN+rVV10 single point in our DFT code, with a search for lower electronic states, 32 runs (115 to 128 atoms): 109 to 452 s each on 16 vCPUs (AMD EPYC, AMD EPYC 9755, Intel Xeon, Intel Xeon 6975P-C).", "search for low forms with the learned potential PET-MAD and D3(BJ), 6 runs (115 to 128 atoms): 1,262 to 3,510 s each on 16 vCPUs (AMD EPYC, Intel Xeon).", "search for low forms with the learned potential PET-MAD and D3(BJ), 3 runs (115 to 120 atoms): 1,703 to 2,134 s each on 32 vCPUs (AMD EPYC, Intel Xeon).", "rev-vdW-DF2 single point in our DFT code, with a search for lower electronic states, 5 runs (115 to 128 atoms): 59 to 206 s each on 16 vCPUs (AMD EPYC, AMD EPYC 9755).", "RPBE single point in our DFT code, with a search for lower electronic states, 5 runs (115 to 128 atoms): 42 to 152 s each on 16 vCPUs (AMD EPYC, AMD EPYC 9755).", "HSE06-D3(BJ) single point in our DFT code, with a search for lower electronic states, 3 runs (120 to 128 atoms): 22 to 33 s each on one H100.", "ωB97M-V single point in our DFT code, with a search for lower electronic states, 3 runs (120 to 128 atoms): 70 to 77 s each on one H100.", "search for a molecule's low forms with the learned potential OrbMol-v2, 4 runs (2 to 13 atoms): 9 to 35 s each on 8 vCPUs (AMD EPYC, Intel Xeon).", "r²SCAN+rVV10 relaxation of a molecule in our DFT code, with the learned potential OrbMol-v2 choosing the steps, 5 runs (2 to 13 atoms): 13 to 130 s each on 16 vCPUs (AMD EPYC, Intel Xeon).", "r²SCAN+rVV10 single point of a molecule in our DFT code, with a search for lower electronic states, 5 runs (2 to 13 atoms): 37 to 195 s each on 8 vCPUs (AMD EPYC, AMD EPYC 9755, Intel Xeon).", "rev-vdW-DF2 single point of a molecule in our DFT code, with a search for lower electronic states, 4 runs (2 to 13 atoms): 21 to 59 s each on 8 vCPUs (AMD EPYC, AMD EPYC 9755).", "RPBE single point of a molecule in our DFT code, with a search for lower electronic states, 4 runs (2 to 13 atoms): 9 to 41 s each on 8 vCPUs (AMD EPYC, AMD EPYC 9755).", "HSE06-D3(BJ) single point of a molecule in our DFT code, with a search for lower electronic states, 2 runs (2 to 6 atoms): 17 to 25 s each on 8 vCPUs (AMD EPYC).", "ωB97M-V single point of a molecule in our DFT code, with a search for lower electronic states, 2 runs (2 to 6 atoms): 60 to 85 s each on 8 vCPUs (AMD EPYC).", "HSE06-D3(BJ) single point in our DFT code, with a search for lower electronic states (115 atoms): 23 s on one H200.", "ωB97M-V single point in our DFT code, with a search for lower electronic states (115 atoms): 60 s on one H200.", "HSE06-D3(BJ) single point of a molecule in our DFT code, with a search for lower electronic states, 2 runs (5 to 13 atoms): 11 to 12 s each on one H100.", "ωB97M-V single point of a molecule in our DFT code, with a search for lower electronic states (13 atoms): 27 s on one H100.", "ωB97M-V single point of a molecule in our DFT code, with a search for lower electronic states (5 atoms): 16 s on one H200.", "HSE06-D3(BJ) single point in our DFT code, with a search for lower electronic states (115 atoms): 547 s on 16 vCPUs (AMD EPYC).", "ωB97M-V single point in our DFT code, with a search for lower electronic states (115 atoms): 2,744 s on 16 vCPUs (AMD EPYC)."]}